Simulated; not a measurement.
{"formula": "Tb2TiO5", "space_group": "Pnma", "property": "large polarons", "method": {"name": "r²SCAN, by Fröhlich's model and Feynman's solution of it, from the band masses, the Born charges and the vibrations at Γ", "program": "our DFT code", "known_error": "In our tests on six simple semiconductors and halides, the electrons' coupling lay within 20% of the value that follows from measurements in five (listed by Devreese, arXiv:cond-mat/0004497) and was half of it in CuCl (whose measured phonon we took from memory), and holes, edges of d or f bands and compounds of Pb, Bi or Po weren't tested; none of those tests used our PAW files with 4f in the core."}, "notes": ["With 4f held in the core, the band edges are those of the other electrons, and the real crystal may have a 4f level between them.", "Masses are in electron masses, at the polar phonons' energy from each band edge, and α is the Fröhlich coupling. The model leaves out short-range forces, which can trap a carrier whatever its α.", "Here k is in the reciprocal vectors of the cell that is given.", "The remaining notes are on the crystal's structure and ground state.", "Tb is calculated as trivalent, with its 4f electrons held in the core, so their moment and levels are left out. Its PAW file is pslibrary's, regenerated with an added f projector that was set by agreement with VASP.", "Tb's filled 4f level can really lie above the anions' bands, and narrow the gap greatly.", "The gap in r²SCAN is usually too narrow, unless a real 4f level lies inside it."], "caution": "The crystal's structure or ground state is in some doubt; see the notes after the results.", "values": {"electron_frohlich_coupling": null, "electron_polaron_binding_meV": null, "electron_polaron_mass_m_e": null, "hole_frohlich_coupling": 4.07, "hole_polaron_binding_meV": 308, "hole_polaron_mass_m_e": null, "mean_longitudinal_polar_phonon_meV": 73}, "structure": {"cell": {"a": 10.381, "b": 3.704, "c": 11.275}, "sites": [["Tb", "4c", 0.1145, 0.25, 0.2233], ["Tb", "4c", 0.1367, 0.25, 0.5558], ["Ti", "4c", 0.1745, 0.25, 0.8802], ["O", "4c", 0.008, 0.25, 0.8455], ["O", "4c", 0.2238, 0.25, 0.0419], ["O", "4c", 0.257, 0.25, 0.7298], ["O", "4c", 0.2643, 0.25, 0.3829], ["O", "4c", 0.4933, 0.25, 0.1049]], "relaxed_in": "r²SCAN", "starting_structure": "a calculated one from the Materials Project"}, "ground_state": {"method": "r²SCAN", "program": "our DFT code", "energy_above_hull_meV_per_atom": 0, "magnetic_order_without_4f_moments": "none"}, "notes_on_the_results": {"notes": ["ε∞ is 4.17 and ε₀ is 14.8, and 1/ε∞ − 1/ε₀, as a mean over directions, is 0.172. The longitudinal polar modes that screen most lie between 45 and 106 meV.", "Electrons, at Γ: by our interpolation, one of their bands is flat, or curves the other way, in some direction, so no mass is given, and the model isn't applied.", "Holes, at a point near k = (0.37, 0.36, 0): the conductivity mass is 2.3, and α uses ⟨√m⟩² = 2.9, over 2 bands. Summed over the polar modes, α is 4.07, and with a mean phonon of 71 meV the length √(ħ/2mω) is 4.3 Å. The polaron is bound by 308 meV, and its mass is 10. With the band's anisotropy, the coupling adds to the polaron's mass, to first order, as α = 5.62 would in a round band. The bands' mixing, which is left out, would make the polaron heavier. By direction and band, the masses run from about 1.2 to 140 or more, so one mass stands for them only roughly. The polaron's mass counts as no value, since at so strong a coupling it rises steeply with any error in α, and the carrier may trap itself. Another valley at Γ, 0.11 eV further from the gap, is left out.", "Each band within 0.12 eV of an edge is calculated out to 0.4 Å⁻¹ from it, and interpolated smoothly between the calculated directions. The conductivity mass is from the carriers' mean squared speed in those bands, by Boltzmann's weights. Their kT is set to two fifths of the phonons' energy, so that a parabolic band's current would be carried at that energy.", "For the coupling and the range of masses, a band is taken as a parabola in each direction, which understates α and the polaron's mass where it flattens further out. Where it doesn't reach the phonons' energy, the parabola is fitted where it comes nearest to that, and is rough. In the coupling, a split-off band counts by its Boltzmann factor at 300 K, or is left out if it's over 0.04 eV away and flat in some direction. A polaron's mass is the conductivity mass times the factor that Feynman's whole solution gives for the ellipsoid that best fits its band.", "The remaining notes are on the crystal's structure and ground state.", "Learned potentials relaxed some other structures of this formula and put them higher, and DFT didn't calculate them, so one may still be lower."]}, "run_times": {"this_property": ["Our DFT code, r²SCAN DFPT Γ-point phonons, permittivity and Born charges with their ground state (32 atoms, 24 k-points): 29 min on 16 vCPUs (Intel Xeon).", "Our DFT code, r²SCAN single point with band energies, 2 runs (32 atoms, 24 k-points): 13 s (bands at 56 k-points) and 18 s (bands at 197 k-points) on 16 vCPUs (AMD EPYC).", "Our DFT code, r²SCAN single point with band energies, 3 runs (32 atoms, 24 k-points): from 17 s (bands at 1 k-point) to 23 s (bands at 4 k-points) on 4 vCPUs (Intel Xeon), summing to 60 s.", "Our DFT code, r²SCAN single point with band energies (32 atoms, 24 k-points, bands at 366 k-points): 84 s on 16 vCPUs (Intel Xeon).", "Together these used 8.2 vCPU-hours."]}}